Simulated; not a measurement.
{"formula": "In4IBr3", "space_group": "Cmmm", "property": "Bader charges", "method": {"name": "r²SCAN+rVV10, with Bader's analysis of the density", "program": "our DFT code", "known_error": "In our tests on over 100 crystals, our DFT code's and VASP's mean charges of an element differed by 0.01 e in the median, and by about 0.3 e at most, in perchlorates, where our DFT code's match a calculation with all the electrons."}, "notes": ["A Bader charge is not an oxidation state: in a salt it's usually smaller, and in an alloy it also counts how the atoms share the space.", "Our own script averages the atoms' charges, and gives any maximum of the density on a bond between two like atoms of a non-metal or metalloid to those atoms.", "The values leave out spin–orbit coupling."], "caution": "The crystal's structure or ground state is in some doubt; see the notes after the results.", "structure": {"cell": {"a": 9.317, "b": 13.277, "c": 4.724}, "sites": [["In", "4g", 0.2374, 0, 0], ["In", "4j", 0, 0.244, 0.5], ["I", "2c", 0.5, 0, 0.5], ["Br", "2d", 0, 0, 0.5], ["Br", "4e", 0.25, 0.25, 0]], "relaxed_in": "r²SCAN+rVV10", "starting_structure": "a calculated one from the Alexandria database"}, "values": {"mean_charges_e": {"In": 0.69, "I": -0.62, "Br": -0.72}, "mean_basin_volumes_Å3": {"In": 31.6, "I": 48.1, "Br": 39.2}}, "ground_state": {"method": "r²SCAN+rVV10", "program": "our DFT code", "energy_above_hull_meV_per_atom": 77, "magnetic_order": "none"}, "notes_on_the_results": {"notes": ["The remaining notes are on the crystal's structure and ground state.", "At its size, the gap in r²SCAN+rVV10 is typically 20 to 40% too narrow, by our tests, and can be under half the real one."]}, "run_times": {"this_property": ["Our DFT code, r²SCAN+rVV10 single point with Bader charges (8 atoms, 120 k-points): 34 s on 4 vCPUs (Intel Xeon)."]}}